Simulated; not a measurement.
{"film": "amorphous HfO₂", "guest": "K", "method": "Plane-wave PAW DFT in our DFT code, at Γ, in fixed periodic cells with one added atom of the guest. Many starts were proposed by a learned potential, and r²SCAN found every structure here, with a cutoff of 330 eV, coarse grids and a held total spin. Energies are single points at those structures, with a free spin and the program's search for lower electronic states, in r²SCAN, r²SCAN+rVV10 and PBEsol at 570 eV, and in HSE06 and DD-PBE0 at 510 eV. (The cutoffs are smooth, and the program's warnings quote their upper ends, 10% higher.) Another method may prefer another site, spin or path than r²SCAN's. DD-PBE0 is PBE0 with 1/ε∞ of exact exchange, here 0.23. A full shell with a wide gap was tested for a magnetic state only in r²SCAN. There is no spin–orbit coupling, and no thermal or zero-point term. A cell's highest filled and lowest empty Kohn–Sham levels are given where they lie at the guest, shifted for its images, which can put them outside the gap.", "cells": "The film is modelled by 6 periodic cells, with no surface, which were chosen from 12 for a low energy and a wide gap. First the learned potential PET-MAD-S 1.6 quenched them from the melt at a median rate of about 70 K/ps, with springs to keep hot anions from pairing. r²SCAN, in an earlier build of our DFT code, then aged each by keeping whichever of over 100 local disturbances lowered it, and r²SCAN+rVV10 relaxed it to zero stress. This record uses 4 of them.", "check_against_measurements": "We found no measured energy of solution or charge level to check these against. Ten ions' bonds in silica, two silicate glasses and As₂Se₃ were a mean of 3.7% from those in X-ray absorption, and mostly too long, which missed our mark of 3%. The measured ions have compensating charges nearby, which these lack, and six are in a glass of another composition.", "known_errors": "Cells scatter by a median 0.14 eV, and in 10 trials another seed's first search moved the stablest energy by a mean of 0.15 eV (each about 6% of a typical one), and at worst by 0.65 eV. In cells four times as large, 9 energies at charge +1 moved by a mean of 0.02 eV (about 1%), 16 at +2 by 0.10 eV (2%), and 10 at higher charges by 0.25 eV (5%), and at worst by 0.53 eV. About a tenth of charged sites have a potential that is centred away from the guest, and can be further off. VASP's r²SCAN, at the same structures, differed from 21 energies of solution by a mean of 0.04 eV (1.5%). A search twice as hard found a site over 0.1 eV lower for 16 of 81 charges, and ended that much higher for 3. Real films have rarer and deeper sites, and other defects, than a few small cells do, and their density may differ.", "film_alone": {"atoms_in_a_cell": {"Hf": 36, "O": 72}, "density_g_per_cm3": 9.71, "r²SCAN_permittivity_at_Γ_as_a_median_of_three_cells": {"static": 19.0, "optical": 4.43}, "gap_at_Γ_eV": {"r²SCAN": 4.46, "r²SCAN+rVV10": 4.43, "PBEsol": 3.91, "HSE06": 5.57, "DD-PBE0": 6.14}}, "definitions": "An energy of solution is that of moving one atom from its own crystal (bcc K, relaxed in each semilocal method on a dense mesh), or from the vacuum, to the lowest site found in a cell. Any electrons go to or from the middle of that method's gap. A real contact sets another Fermi level, and each eV higher adds the charge × 1 eV, so a negative energy needn't mean that the metal dissolves. A charge is the whole cell's, and needn't be the guest's oxidation state. Its images are corrected by Kumagai and Oba's scheme. Charges from 0 to +1 were tried. A learned potential relaxed over 100 starts in a cell, in its voids and its bonds, and at each charge r²SCAN relaxed the lowest few and some others. The guest replaces no atom, so a slow reaction with the film could end lower. A charge has values only if r²SCAN leaves no loose electron, hole or spin in the film in at least half of the cells, though the film's own bonds may take up or give a pair of electrons. A level under 0 or over the gap lies in a band. Two of the film's atoms count as bonded up to 0.33 Å over their covalent radii's sum, unless both are Si, Ge, B or P and they share two or more N, O or C neighbours. A bond is listed as broken or made only if their distance also changes by over 0.5 Å, and a metal's contacts with metals, Si or Ge aren't listed.", "stablest_charge_at_mid-gap": {"r²SCAN": "+1", "r²SCAN+rVV10": "+1", "PBEsol": "+1", "HSE06": "+1", "DD-PBE0": "+1"}, "its_mean_energy_of_solution_eV": {"from_its_crystal": {"r²SCAN": -1.57, "r²SCAN+rVV10": -1.88, "PBEsol": -1.61}, "from_the_free_atom": {"r²SCAN": -2.42, "r²SCAN+rVV10": -2.79, "PBEsol": -2.53, "HSE06": -2.28, "DD-PBE0": -2.26}}, "references'_moments_μB": {"the_free_atom": 1.0}, "methods_agree_on": {"the_sign_from_its_crystal": true, "the_sign_from_the_free_atom": true}, "by_charge": {"+1": {"mean_from_its_crystal_eV": {"r²SCAN": -1.57, "r²SCAN+rVV10": -1.88, "PBEsol": -1.61}, "mean_from_the_free_atom_eV": {"r²SCAN": -2.42, "r²SCAN+rVV10": -2.79, "PBEsol": -2.53, "HSE06": -2.28, "DD-PBE0": -2.26}, "r²SCAN_lowest_sites": {"cell 1": {"from_its_crystal_eV": -0.74, "charge_correction_in_that_eV": 0.16, "film's_bonds_changed": {"broken": {"Hf–O": 6}, "made": {"Hf–O": 7}}, "neighbours_Å": "O 2.49, O 2.57, O 2.61, O 2.62, O 2.65, O 2.71, Hf 2.99, O 3.06, O 3.07, O 3.07, O 3.29", "guest's_Bader_charge_e": 0.8, "cell's_moment_μB": 0, "atoms_within_3.6_Å_of_the_guest_xyz": "O -1.22 -1.91 1.05; O 1.00 -0.85 -2.21; O 1.13 1.81 1.50; O 1.94 -0.96 1.48; O 0.32 1.98 -1.72; O -2.61 0.72 -0.18; Hf -1.72 2.04 -1.34; O 3.02 0.22 -0.47; O -1.37 -2.15 -1.71; O -0.93 2.90 0.39; Hf 0.39 -1.81 2.45; O -1.96 0.06 -2.64; Hf 1.10 3.20 -0.20; O -1.88 1.24 2.57; Hf 2.72 -1.68 -1.32; Hf 1.63 0.96 -3.02; Hf 3.07 1.00 1.53; Hf -0.88 -3.47 -0.24"}, "cell 2": {"from_its_crystal_eV": -1.64, "charge_correction_in_that_eV": 0.13, "film's_bonds_changed": {"broken": {"Hf–O": 24}, "made": {"Hf–O": 26}}, "neighbours_Å": "O 2.49, O 2.55, O 2.68, O 2.69, O 2.70, O 2.78, O 3.23, O 3.29", "guest's_Bader_charge_e": 0.83, "cell's_moment_μB": 0, "atoms_within_3.6_Å_of_the_guest_xyz": "O -2.09 0.26 -1.34; O 0.00 -2.30 1.09; O -0.41 -2.05 -1.68; O -0.94 0.22 2.52; O 2.27 -1.45 -0.14; O 1.72 0.22 -2.17; O -2.70 1.39 1.09; Hf 1.84 -1.91 1.91; O 2.88 0.06 1.57; O 2.57 2.05 0.04; Hf -2.14 2.25 -1.14; Hf -1.07 2.28 2.22; Hf 3.29 0.29 -0.64; O -1.04 3.19 0.39; Hf 0.70 -1.23 -3.10; O 0.81 2.54 2.25"}, "cell 3": {"from_its_crystal_eV": -1.91, "charge_correction_in_that_eV": 0.15, "film's_bonds_changed": "none", "neighbours_Å": "O 2.46, O 2.58, O 2.58, O 2.77, O 2.79, O 2.85, O 2.85, O 3.01", "guest's_Bader_charge_e": 0.83, "cell's_moment_μB": 0, "atoms_within_3.6_Å_of_the_guest_xyz": "O 0.69 -2.30 0.55; O 0.53 0.78 -2.40; O -1.87 -1.26 1.27; O -2.02 -0.68 -1.76; O 1.12 0.79 2.43; O 0.41 2.79 0.38; O -1.43 1.26 2.12; O 2.46 1.66 -0.54; Hf 0.88 2.54 -1.67; Hf -0.14 -2.24 2.52; Hf 2.21 2.12 1.42; Hf -2.77 1.29 -1.77; O -1.22 2.64 -2.03"}, "cell 4": {"from_its_crystal_eV": -1.99, "charge_correction_in_that_eV": 0.17, "film's_bonds_changed": {"broken": {"Hf–O": 15}, "made": {"Hf–O": 16}}, "neighbours_Å": "O 2.44, O 2.61, O 2.64, O 2.66, O 2.71, O 2.77, O 3.24", "guest's_Bader_charge_e": 0.83, "cell's_moment_μB": 0, "atoms_within_3.6_Å_of_the_guest_xyz": "O -1.80 -1.48 0.71; O 0.35 -0.53 -2.53; O -0.05 2.64 0.13; O 0.33 0.78 2.52; O 2.56 -0.74 -0.47; O 0.56 -2.68 -0.40; O 2.31 1.73 -1.47; Hf 0.53 2.59 -2.05; Hf 2.36 -2.46 0.73; Hf 0.77 2.69 2.13; Hf -1.31 -3.28 0.15; Hf 2.49 -0.10 -2.59"}}}}, "charges_with_no_value": {"0": "In r²SCAN an electron lies in the film, away from the guest, in most or all of the cells."}, "doubts": ["Some of these results are doubtful; see the notes after them."], "notes_on_the_results": {"doubts": ["At charge +1 in cell 2, the film ends 0.22 eV lower in r²SCAN once the guest is taken out again, and that gain isn't counted.", "At charge +1 in cell 4, the film ends 0.07 eV lower in r²SCAN once the guest is taken out again, and that gain isn't counted.", "At charge +1, the cells' sites rank quite differently in PBEsol than in r²SCAN, so the mean there is probably too high, and its levels unsure."]}, "run_times": ["the guest's starting places, by geometry alone, 4 runs: 8 to 11 s each on 4 vCPUs (Intel Xeon).", "relaxations with a learned potential, and not DFT, 16 runs (109 atoms): 4 to 29 s each on one shared H100.", "relaxations at each charge, in r²SCAN at the searches' cutoff, in our DFT code, 4 runs (109 atoms): 31 to 36 s each on one H100.", "single points in r²SCAN, then r²SCAN+rVV10, then PBEsol, with the search for lower states, in our DFT code, 8 runs (108 to 109 atoms): 116 to 214 s each on 8 vCPUs (AMD EPYC, AMD EPYC 9755).", "single points in HSE06, then DD-PBE0, with the search for lower states, in our DFT code, 4 runs (108 atoms): 16 to 25 s each on one H200.", "relaxations at each charge, in r²SCAN at the searches' cutoff, in our DFT code, 3 runs: 1 to 2 s each on 4 vCPUs (AMD EPYC 9755).", "single points in HSE06, then DD-PBE0, with the search for lower states, in our DFT code, 4 runs (109 atoms): 17 to 20 s each on one H100.", "relaxations of the film with the guest taken out, in r²SCAN at the searches' cutoff, in our DFT code, 4 runs (108 atoms): 70 to 169 s each on 4 vCPUs (AMD EPYC 9755).", "single points in r²SCAN, with the search for lower states, in our DFT code, 3 runs (108 atoms): 92 to 146 s each on 8 vCPUs (AMD EPYC 9755).", "the free atom in r²SCAN, in our DFT code (1 atoms): 40 s on 8 vCPUs (AMD EPYC).", "the free atom in r²SCAN+rVV10, in our DFT code (1 atoms): 37 s on 8 vCPUs (AMD EPYC).", "the free atom in PBEsol, in our DFT code (1 atoms): 19 s on 8 vCPUs (AMD EPYC).", "the free atom in HSE06, in our DFT code (1 atoms): 25 s on 8 vCPUs (AMD EPYC).", "the free atom in DD-PBE0, in our DFT code (1 atoms): 42 s on 8 vCPUs (AMD EPYC).", "the guest's own crystal, relaxed in r²SCAN, in our DFT code (1 atoms): 12 s on 8 vCPUs (AMD EPYC).", "the guest's own crystal, relaxed in r²SCAN+rVV10, in our DFT code (1 atoms): 15 s on 8 vCPUs (AMD EPYC).", "the guest's own crystal, relaxed in PBEsol, in our DFT code (1 atoms): 11 s on 8 vCPUs (AMD EPYC)."]}